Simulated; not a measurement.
{"formula": "Na4Ga3Ge3O12(BH4)", "space_group": "P-43n", "property": "band gap", "method": {"name": "HSE06, without phonons or spin–orbit coupling, but for the values that name the coupling", "program": "dft", "known_error": "In our tests on crystals other than halides to which it gave 4 to 6 eV, HSE06 missed 14 measured band gaps by 0.4 eV on average, nearly always too narrow, and 28 edges of absorption by as much, either way."}, "structure": {"cell": {"a": 9.098}, "sites": [["Na", "8e", 0.1676, 0.1676, 0.1676], ["Ga", "6c", 0.25, 0.5, 0], ["Ge", "6d", 0.25, 0, 0.5], ["H", "8e", 0.4224, 0.4224, 0.4224], ["B", "2a", 0, 0, 0], ["O", "24i", 0.0836, 0.362, 0.6452]], "relaxed_in": "r²SCAN", "starting_structure": "a calculated one from the Materials Project"}, "values": {"band_gap_eV": 5.57, "gap_type": "direct", "valence_top_at": "Γ", "conduction_bottom_at": "Γ", "least_direct_gap_eV": 5.57, "band_gap_with_spin_orbit_eV": 5.57}, "ground_state": {"method": "r²SCAN", "program": "dft", "energy_above_hull_meV_per_atom": 78, "band_gap_eV": 4.37, "magnetic_order": "none"}, "notes_on_the_results": {"notes": ["The valence bands are as high at M, to within 0.01 eV.", "Spin–orbit coupling doesn't change the gap in r²SCAN on this structure, and so is taken not to change HSE06's."]}, "run_times": {"this_property": ["HSE06 single point (54 atoms, 2×2×2 k-mesh): 23 s on 16 vCPUs (AMD EPYC).", "r²SCAN+SOC single point with band energies (54 atoms, 3×3×3 k-mesh, with a search for the band edges over many further k-points): 3.4 min on 16 vCPUs (AMD EPYC).", "Together these used 60 vCPU-minutes.", "Of these, the runs added for a study of the band edges with spin–orbit coupling (methods run: r²SCAN+SOC) used 54 vCPU-minutes.", "A calculation may also rest on runs that weren't added for it."]}}